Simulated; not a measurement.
{"formula": "La2ZnPtO6", "space_group": "P2_1/c", "property": "point defect", "of": {"defect": "Pt on La's site"}, "method": {"name": "r²SCAN supercell at one k-point, searched from several starting structures in PBEsol, relaxed in VASP, given its energies by single points in our DFT code, corrected for its size, and set against HSE06's band edges", "program": "VASP 6.6.1 for the supercells' structures, with our DFT code for their energies, our DFT code for the band edges and the permittivity, and pydefect 0.10.1 for the correction", "known_error": "This sort of defect wasn't checked systematically, but donors' levels deeper than 0.1 eV were 0.4 eV from measured ones on average, and anion vacancies' 0.6 eV; formation energies were 0.5 eV off for Schottky and Frenkel pairs, nearly all in halides, and a like calculation of neutral oxygen vacancies was 0.8 eV off. All those tests but the oxygen vacancies' had VASP's energies for the supercells, and not our DFT code's. The cells weren't relaxed again in our DFT code, which would usually change the energies only slightly. A capture's relaxation and emission peak are more sensitive to that."}, "notes": ["Charges from +3 to −1 were calculated, in a supercell of 80 atoms whose images lie 11.2 Å apart. There, at one mean-value k-point, away from Γ, VASP relaxed 19 defect structures with PBEsol, and then, with r²SCAN, the best at each charge that the defect held. A relaxation stops, often at its first step in the second functional, once it is predicted to gain under 4 meV more in the first or 8 meV in the second, and that gain is counted. One that runs out of steps may have up to 50 meV left. The size correction (after Kumagai and Oba) uses a static permittivity of 20 to 21 by axis.", "Where Pt has a partly filled d or f shell, its levels are less sure, since r²SCAN misplaces such a shell.", "O₂ is taken as no richer than at 1000 K and 1 bar, and all else is at 0 K.", "The remaining notes are on the crystal's structure and ground state.", "The gap of an oxide of Zn, Cd, In or tetravalent Sn in r²SCAN is often half the real one."], "caution": "Some of these results are doubtful; see the notes after them.", "values": {"host_band_gap_eV": 3.35, "stable_charges": [1, -1], "further_charges_may_be_stable": true, "transition_levels": [{"charges": "+1/-1", "above_valence_band_eV": 1.47, "below_conduction_band_eV": 1.88}], "formation_energy_with_fermi_level_at_valence_band_top_eV": {"+2": 1.67, "+1": 1.42, "0": 2.89, "-1": 4.35}, "formation_energy_with_fermi_level_in_mid_gap_eV": 2.68, "growth_for_these_energies": {"favours_the_defect": "most", "chemical_potentials_from_elements_at_0_K_eV": {"Pt": -0.12, "La": -7.84}, "in_equilibrium_with": ["O₂ gas at 1000 K and 1 bar", "solid ZnO from the Materials Project", "solid LaPt₂O₄ (structure by analogy)"]}, "opposite_growth": {"chemical_potentials_from_elements_at_0_K_eV": {"Pt": -0.7, "La": -7.56}, "in_equilibrium_with": ["O₂ gas at 1000 K and 1 bar", "solid ZnO from the Materials Project", "solid La₂O₃ from the Materials Project"], "adds_to_formation_energy_eV": 0.86}, "capture_of_a_carrier": {"charge_before": 1, "captures": "electron", "zero_phonon_line_eV": 1.87, "relaxation_energy_eV": 1.2, "mean_phonon_energy_meV": 32, "huang_rhys_factor": 37.4, "classical_barrier_to_nonradiative_capture_eV": 0.09, "emission_peak_if_radiative_eV": 0.67, "emission_width_at_300_K_eV": 0.62}}, "structure": {"cell": {"a": 5.591, "b": 5.7, "c": 9.703, "beta": 125.19}, "sites": [["La", "4e", 0.2607, 0.0494, 0.7495], ["Zn", "2a", 0, 0, 0], ["Pt", "2d", 0.5, 0, 0.5], ["O", "4e", 0.1648, 0.0213, 0.2525], ["O", "4e", 0.2553, 0.7037, 0.0464], ["O", "4e", 0.3462, 0.2106, 0.0475]], "relaxed_in": "r²SCAN", "starting_structure": "a calculated one from the Open Quantum Materials Database"}, "ground_state": {"method": "r²SCAN", "program": "our DFT code", "energy_above_hull_meV_per_atom": 0, "magnetic_order": "none"}, "notes_on_the_results": {"notes": ["Aligned by the mean electrostatic potential, HSE06's valence-band top lies 0.87 eV below r²SCAN's, and its conduction-band bottom 0.42 eV above r²SCAN's, whose gap is 2.06 eV with the supercell's settings. These values leave out spin–orbit coupling, which narrows the ground state's gap by 0.10 eV. Unless it is said below, a deep level stays put while those edges move, so its depth changes by that edge's shift.", "The formation energies and levels are from single points in our DFT code with r²SCAN, at the same k-point, on the structures that VASP relaxed: the perfect cell's and the defect's at charges of +3, +2, +1, 0 and −1. The elements' energies are our DFT code's too, as the chemical potentials are. The structures, the spins, the orbitals that decide which states count and the relaxation that follows a capture are VASP's. So are r²SCAN's own gap and band edges above, and the energy by which the perfect crystal traps a carrier, which therefore compares only roughly with the energies here.", "The level (+1/−1) takes more than one electron at once, but there the charge 0 lies 0.01 eV higher, so near that a negative U isn't shown.", "At a charge of +1, it has 6 O at 2.06 to 2.21 Å, where La had 8 O at 2.40 to 2.80 Å (of which 2 O are now 3.24 to 3.37 Å away), and lies 0.4 Å off the site. At a charge of −1, it has 4 O at 2.01 to 2.11 Å, where La had 8 O at 2.40 to 2.80 Å (of which 4 O are now 3.23 to 3.57 Å away), and lies 0.7 Å off the site.", "At a charge of +1 the defect can capture an electron from the conduction-band bottom, which frees 1.87 eV. The atoms then move, by 4.8 amu^½ Å in mass-weighted distance, and give 1.20 eV to phonons, so the emission peaks at 0.67 eV. Of that relaxation, 0.21 eV is the correction for the cell's size, mostly for the ions' polarisation beyond it. The motion and its forces are only those within the cell. By the forces that set off that motion, the phonons' mean energy is 32 meV, and so the Huang–Rhys factor is 37. That makes the band 0.46 eV wide at half its height in the cold, and 0.62 eV at 300 K. The two states' parabolas cross 0.09 eV up, which is the classical barrier to capture without light. Any error in HSE06's gap passes into these energies. This capture is at the level (+1/0), 1.48 eV above the valence-band top and 1.87 eV below the conduction-band bottom. That isn't among the levels above, since the state at a charge of 0 misses being stable by 0.01 eV where it comes nearest. In that state, with one unpaired electron and 60% of the atoms' spin on one Pt, it has 5 O at 2.07 to 2.49 Å, where La had 8 O at 2.40 to 2.80 Å (of which 3 O are now 2.77 to 3.38 Å away), and lies 0.5 Å off the site. Stiff modes rule the phonons' mean energy, so the Huang–Rhys factor is a lower bound. This isn't the light of a transition within Pt's own d or f shells, which wasn't calculated. The electron is taken from its band's edge, though by this method it first traps itself in this crystal, by 0.44 eV, which would lower the zero-phonon line by as much. In our tests in GaN, this method's emission peaks were 0.15 to 0.9 eV too low.", "With the Fermi level at the valence-band top, the formation energy is 3.37 eV at a charge of +3. By these runs that charge is never stable, and in a larger cell the defect may not keep it.", "At a charge of +2, where it isn't stable, the last carriers may be the band's own, which only so small a cell holds near the defect. Each charge's spin was chosen at a k-point that splits degenerate levels, and in PBEsol unless another came close there, so a higher one may be the true one. Only the nearest neighbours are listed, so longer bonds may be left out. In such a compound of Pt, HSE06's gap may be too wide as well as too narrow, and the levels' depths err with it. The edges' error also passes into the formation energies of charged states, and of those with a shallow or localised carrier."]}, "run_times": {"this_property": ["Our DFT code, r²SCAN single point, 7 runs: from 14 s (20 atoms, 36 k-points) to 52 s (80 atoms, 1 k-point, spin-polarised) on 4 vCPUs, summing to 4.0 min.", "Our DFT code, HSE06 single point (20 atoms, 32 k-points): 90 s on 16 vCPUs (AMD EPYC).", "Our DFT code, r²SCAN single point with band energies (20 atoms, 72 k-points, bands at 4 k-points): 20 s on 4 vCPUs (AMD EPYC).", "Our DFT code, r²SCAN DFPT Γ-point phonons, permittivity and Born charges with their ground state (20 atoms, 75 k-points, further k-points of its own for the field's response): 84 s on 16 vCPUs (AMD EPYC).", "pydefect, finite-size charge corrections, 21 runs: 2 to 4 s each on 4 vCPUs, summing to 57 s.", "Its runs, timed or not, include those on the perfect crystal, and any on an element, but not those behind its hull of competing phases."]}}